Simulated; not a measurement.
{"formula": "NiPd12Bi3", "space_group": "P4/mmm", "property": "a calculation that gave no result", "of": {"calculation": "a calculation of field gradients", "settings": {"element": "Bi", "spin_orbit": false}}, "method": {"name": "a calculation of field gradients, for the crystal as relaxed in r²SCAN", "program": "dft"}, "notes": ["The remaining notes are on the crystal's structure and ground state.", "r²SCAN can give a metal moments that are too large, or that the real one lacks, and can choose the wrong order."], "structure": {"cell": {"a": 4.048, "c": 16.088}, "sites": [["Ni", "1a", 0, 0, 0], ["Pd", "1c", 0.5, 0.5, 0], ["Pd", "1d", 0.5, 0.5, 0.5], ["Pd", "2h", 0.5, 0.5, 0.2483], ["Pd", "4i", 0, 0.5, 0.1128], ["Pd", "4i", 0, 0.5, 0.3721], ["Bi", "1b", 0, 0, 0.5], ["Bi", "2g", 0, 0, 0.233]], "relaxed_in": "r²SCAN", "starting_structure": "a calculated one from the Alexandria database"}, "ground_state": {"method": "r²SCAN", "program": "dft", "energy_above_hull_meV_per_atom": 30, "magnetic_order": "antiferromagnetic"}, "notes_on_the_results": {"notes": ["It was stopped before it finished."]}, "run_times": {"this_calculation": ["r²SCAN single point with electric field gradients, with its SCF unconverged, 4 runs (32 atoms, spin-polarised, 800 eV cutoff): from 18 min (96 k-points) to 2.1 h (200 k-points) on 16 vCPUs (Intel Xeon), summing to 4.3 h.", "r²SCAN single point with electric field gradients, out of memory (32 atoms, 200 k-points, spin-polarised, 800 eV cutoff): 2 s on 16 vCPUs (Intel Xeon).", "r²SCAN single point with electric field gradients (32 atoms, 96 k-points, spin-polarised, 800 eV cutoff): 60 min on 32 vCPUs (Intel Xeon).", "Together these used 100 vCPU-hours."]}}